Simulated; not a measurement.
{"property": "binding of a point defect to a dislocation", "host": "SiC", "host_structure": "4H", "dislocation": "basal 90° Shockley partial", "burgers_vector": "1/3⟨1-100⟩, 1.78 Å long", "line": "⟨11-20⟩", "glide_plane": "(0001)", "core": "C core", "form": "glide set, with the single-period reconstruction, which in r²SCAN lies 0.08 eV/Å above the lowest form found", "defect": "interstitial He", "series": ["Interstitials at the basal 90° Shockley partial (C core; single period) in 4H-SiC, by defect", "Interstitial He at the dislocations of 4H-SiC, by dislocation"], "definition": "The defect's energy in the perfect crystal less that at its best place found at the core, each over the same cell without it, so that a positive value means attraction. The defect is defined by the atoms added and removed, and may take any shape. The main value has the Fermi level at the middle of each method's own gap, and on each side the charge that HSE06 makes stable there, among those found. The cores' own bands keep their filling.", "cell": "A periodic cell of 896 atoms, 12.3 Å long along the line, has two straight dislocations of opposite sign, joined by a ribbon of single Shockley stacking fault. Each lies 19 Å from the nearest other, and the cell was strained to cancel its mean stress, except along the line. The two cores are chemically unlike. One dislocation takes the defect.", "method": "Plane-wave PAW DFT in our DFT code, at 0 K, with no vibrations or spin–orbit coupling. Every run has a cutoff of 330 eV (the middle of its fade, and below the program's default for many elements) and Gaussian smearing of 0.01 eV. r²SCAN relaxed the structures, at its own lattice. The values in HSE06 and a dielectric-dependent r²SCAN hybrid (15.1% exact exchange, which is 1/ε∞ in r²SCAN) are single points on those. Each supercell's energy follows our DFT code's search for lower electronic states, magnetic ones included. The reference is a perfect supercell of 896 atoms with the same length along the line. Forces are under 0.02 eV/Å, at the k-point (¼, ¼, ¼). Charged cells have Kumagai and Oba's correction, with r²SCAN's static permittivity (a mean of 10.0), and the two cells are aligned by the potential at the atoms farthest from the cores. A charge counts only where our own test finds its carriers bound to the defect, and not spread through the cell or along a core. A carrier that only a hybrid's own relaxation would trap is missed.", "search": "At the core the learned potential PET-MAD made 96 relaxations, from unlike hollows and other places and from random leaps. At each charge of the main search another learned potential relaxed 76 starts. DFT relaxed 8 structures: the lowest of those, and at other charges its own lowest and some with a bond opened. The perfect crystal was searched likewise, with 2 in DFT.", "known_errors": "This kind of calculation missed its small check against measurements. In Si, r²SCAN binds neutral O 44% and neutral B 90% more strongly than measured, and neutral Au 53% more weakly, though measurements average over sites. A weaker check of sites, mostly against images of nitride alloys, passed with 9 of 10: in eight cases in GaN, AlN and diamond (four from one experiment) r²SCAN puts the solute on the observed side of the core, as its size alone would, and in GaN it picks the dislocation that gathers more Al, but not the one that gathers more Mg. Binding energies in other hosts, and the charge levels, are unchecked. In 15 repeats, a cell with 1.8 times the atoms changed r²SCAN's binding by 0.025 eV (3%) on average, and by up to 0.08 eV (20%) for a charged dopant in GaAs. In 5, a longer line changed it by 0.016 eV (1%) on average. In 29 random cases, two searches from different seeds, one twice as wide and neither with exchanges of atoms, gave main values within 0.05 eV in 25. For a vacancy and an interstitial in SiC they differed by 0.6 and 0.7 eV (19 and 66%). In 6 cases the energy at some charge differed by over 0.1 eV, so the other charges and the levels are less sure. On 67 bindings in 14 semiconductors, r²SCAN in VASP differed by 0.024 eV (2%) on average, and at most by 0.18 eV (43%), for Cu in InP. That leaves out five in which VASP ended in another spin state, and those in which it gave no value. In 58 tests of r²SCAN, PBEsol and RPBE on small cells, these settings gave forces within 0.5% of those at 600 eV with the default cores.", "doubts": ["Some of these results are doubtful; see the notes after them."], "charge": {"at_the_core": 0, "in_the_perfect_crystal": 0}, "binding_energy_eV": {"r²SCAN": 0.68, "HSE06": 0.66, "dielectric-dependent r²SCAN hybrid": 0.68}, "agreement": "All find attraction. They span 0.02 eV, or 3% of their mean size.", "by_charge": {"+2": {"r²SCAN at the core": "changes the other dislocation's bonds, probably by passing carriers to it", "r²SCAN in the perfect crystal": "not calculated"}, "0": {"r²SCAN at the core": "4 Si + 6 C at 2.03–2.50 Å, 0.0 μB", "r²SCAN in the perfect crystal": "6 Si + 6 C at 2.01–2.46 Å, 0.0 μB", "binding_eV": {"r²SCAN": 0.68, "HSE06": 0.66}}, "−2": {"r²SCAN at the core": "changes the other dislocation's bonds, probably by passing carriers to it", "r²SCAN in the perfect crystal": "not calculated"}}, "charge_levels": {"about": "Transitions between the charges that count, in eV above the perfect crystal's valence edge, so with no shallow, hydrogen-like ones. HSE06 has only the charges that r²SCAN makes stable in or near its gap, at the core or in the crystal. The core's are given only within the window in which the clean core stays neutral, as judged by the clean array's bands and by opening a bond to trap two carriers.", "r²SCAN": {"crystal's_gap": 2.61, "in_the_perfect_crystal": "none found", "window": [0.51, 2.07], "at_the_core": "none found", "binding_eV_with_the_Fermi_level_at_the_window's_ends": [0.68, 0.68]}, "HSE06": {"crystal's_gap": 3.14, "in_the_perfect_crystal": "none found", "window": [0.51, 2.61], "at_the_core": "none found", "binding_eV_with_the_Fermi_level_at_the_window's_ends": [0.66, 0.66]}}, "by_place": {"about": "r²SCAN's binding at each unlike place that it relaxed, with the charge 0 there and in the perfect crystal.", "columns": ["x from the core's middle (Å)", "y", "the clean site's volume (% over the crystal's)", "nearest atoms", "binding (eV)"], "rows": [[2.3, 1.3, 1.1, "4 Si + 6 C at 2.03–2.50 Å", 0.68], [-2.4, 1.1, 1.6, "4 Si + 5 C at 1.98–2.34 Å", 0.36], [2.4, 1.5, 3.6, "3 Si + 5 C at 1.89–2.35 Å", 0.13], [-0.3, 1.7, 3.3, "5 C + 5 Si at 1.99–2.44 Å", -0.15], [-0.5, 3.8, 5.0, "4 Si + 6 C at 1.92–2.28 Å", -0.3]]}, "structures_in_r²SCAN": {"about": "Of the main states. Atoms are given in Å from the guest, with z along the line, and at the core y normal to (0001). The crystal's nearest neighbours are 1.89 Å apart. An interstitial's clean site is the six nearest atoms of the clean cell. A Löwdin charge depends on its basis, and suits only a comparison of the two places.", "clean_core": {"period_ang": 3.08, "in_6.16_ang_of_line": {"rings_of_3_4_5_or_7_atoms": {"5": 2, "7": 6}, "atoms_without_their_four_usual_neighbours": {"C bonded to 1 C and 3 Si": 4}}, "shortest_and_longest_bonds_ang": {"Si–C": [1.82, 1.99], "C–C": [1.72, 1.72]}, "least_and_greatest_bond_angle_deg": [96, 134]}, "at_the_core": {"ang_from_the_core's_middle": 2.6, "side": "away from the extra half-plane (stretched)", "clean_site's_Voronoi_volume_percent_over_the_crystal's": 1.1, "electron's_potential_energy_at_the_clean_site_over_the_far_atoms'_eV": -0.25, "nearest_atoms": "4 Si + 6 C at 2.03–2.50 Å", "host_atoms_that_moved_over_0.3_bonds": 2, "Lowdin_charge_e": 0.1, "moment_added_to_the_cell_muB": 0.0, "atoms": ["He 0.00 0.00 0.00", "Si 1.93 -0.62 0.08", "Si -1.61 -0.63 -1.24", "Si -0.78 -0.65 1.95", "C -1.11 1.26 -1.42", "C 1.81 1.29 0.09", "C -1.71 -1.38 0.55", "C -0.93 1.26 1.69", "C 1.12 -1.23 1.71", "C 1.16 -1.37 -1.62", "Si 0.82 1.86 -1.45", "Si 0.88 1.91 1.65", "Si -1.95 1.89 0.12", "C -0.38 -1.39 -2.36", "Si -1.10 -3.20 0.20"]}, "in_the_perfect_crystal": {"nearest_atoms": "6 Si + 6 C at 2.01–2.46 Å", "host_atoms_that_moved_over_0.3_bonds": 0, "Lowdin_charge_e": 0.11, "moment_added_to_the_cell_muB": 0.0, "relaxation_volume_from_the_cell's_pressure_ang3": 3.5, "atoms": ["He 0.00 0.00 0.00", "Si -0.91 -0.85 1.58", "Si -0.91 -0.85 -1.58", "Si 1.82 -0.85 0.00", "C -0.90 1.06 1.56", "C -0.90 1.06 -1.56", "C 1.81 1.06 0.00", "C 0.89 -1.47 1.55", "C 0.89 -1.47 -1.55", "C -1.79 -1.47 0.00", "Si 0.89 1.69 1.55", "Si 0.89 1.69 -1.55", "Si -1.79 1.69 0.00"]}}, "notes_on_the_results": {"doubts": ["With the guest taken out again, the dislocation relaxed up to 0.37 eV below the clean cell in r²SCAN. In every method such a fall is taken off the binding of each state whose core has changed in that way, which for the main one is 0.37 eV in r²SCAN, 0.39 eV in HSE06 and 0.39 eV in the dielectric-dependent r²SCAN hybrid. A state that is only about halfway there is unsure by the whole fall, and a level includes any difference between its two charges' falls."]}, "run_times": ["r²SCAN relaxation of the host alone in the dipole's cell, with a search for lower electronic states, in our DFT code (896 atoms): 529 s on 32 vCPUs (AMD EPYC).", "a search of a defect's sites and shapes, with the learned potential PET-MAD, 2 runs (896 atoms): 390 to 565 s each on 16 vCPUs (AMD EPYC).", "r²SCAN relaxation of the defect in the dipole's cell, with a search for lower electronic states, in our DFT code, 8 runs (897 atoms): 31 to 283 s each on one H100.", "relaxations with a learned potential, and not DFT, 6 runs (897 atoms): 14 to 27 s each on one shared H100.", "r²SCAN relaxation of the host after the guest has left, in the dipole's cell, with a search for lower electronic states, in our DFT code, 2 runs (896 atoms): 31 to 32 s each on one H100.", "HSE06 single point of the defect in the dipole's cell, with a search for lower electronic states, in our DFT code (897 atoms): 61 s on one H100.", "HSE06 single point of the host alone in the dipole's cell, with a search for lower electronic states, in our DFT code (896 atoms): 61 s on one H200.", "HSE06 single point of the host after the guest has left, in the dipole's cell, with a search for lower electronic states, in our DFT code (896 atoms): 60 s on one H100.", "r²SCAN relaxation of carriers that the clean core traps, in the dipole's cell, with a search for lower electronic states, in our DFT code, 2 runs (896 atoms): 3,020 to 3,118 s each on 32 vCPUs (AMD EPYC).", "dielectric-dependent r²SCAN hybrid single point of the defect in the dipole's cell, with a search for lower electronic states, in our DFT code (897 atoms): 86 s on one H100.", "dielectric-dependent r²SCAN hybrid single point of the host alone in the dipole's cell, with a search for lower electronic states, in our DFT code (896 atoms): 83 s on one H100.", "dielectric-dependent r²SCAN hybrid single point of the host after the guest has left, in the dipole's cell, with a search for lower electronic states, in our DFT code (896 atoms): 84 s on one H100.", "r²SCAN relaxation of the host alone in the perfect supercell, with a search for lower electronic states, in our DFT code (896 atoms): 455 s on 32 vCPUs (AMD EPYC).", "r²SCAN relaxation of the defect in the perfect supercell, with a search for lower electronic states, in our DFT code, 2 runs (897 atoms): 31 s each on one H100.", "HSE06 single point of the defect in the perfect supercell, with a search for lower electronic states, in our DFT code (897 atoms): 62 s on one H100.", "HSE06 single point of the host alone in the perfect supercell, with a search for lower electronic states, in our DFT code (896 atoms): 61 s on one H200.", "dielectric-dependent r²SCAN hybrid single point of the defect in the perfect supercell, with a search for lower electronic states, in our DFT code (897 atoms): 87 s on one H100.", "dielectric-dependent r²SCAN hybrid single point of the host alone in the perfect supercell, with a search for lower electronic states, in our DFT code (896 atoms): 88 s on one H100."]}